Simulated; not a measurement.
{"formula": "LaPt2", "space_group": "P6/mmm", "property": "plasma frequency and Fermi velocity", "method": {"name": "r²SCAN", "program": "The DFT code and BoltzTraP2 26.3.1", "known_error": "In our tests on 28 metals, its plasma frequencies missed the measured ones by 13% in the median and were mostly too high, most of all in the magnets Fe and FeSn, at 1.7 and 2.6 times the measured."}, "notes": ["BoltzTraP2 interpolated the bands from 1445 irreducible k-points. The sums over the Fermi surface are at 300 K, without spin–orbit coupling. The plasma frequency is Drude's, unscreened. All electrons are taken to have one mean free path λ, which isn't calculated. Correlations that make electrons heavier are left out.", "These are the figures of the magnetic order that is given, and can change much with that order."], "caution": "The crystal's structure or ground state is in some doubt; see the notes after the results.", "structure": {"cell": {"a": 4.479, "c": 3.97}, "sites": [["La", "1a", 0, 0, 0], ["Pt", "2d", "1/3", "2/3", 0.5]], "relaxed_in": "r²SCAN", "starting_structure": "a calculated one from the Alexandria database"}, "values": {"plasma_frequency_eV": 3.86, "rms_fermi_velocity_1e5_m_per_s": 3.52, "resistivity_times_mean_free_path_1e-16_ohm_m2": 13.9, "lowest_plasma_frequency_eV": 3.54, "highest_plasma_frequency_eV": 4.0, "resistivity_times_mean_free_path_along_best_axis_1e-16_ohm_m2": 11.9, "resistivity_times_mean_free_path_along_worst_axis_1e-16_ohm_m2": 20.8, "spin_polarisation_of_current_percent": 11}, "ground_state": {"method": "r²SCAN", "program": "dft", "energy_above_hull_meV_per_atom": 80, "magnetic_order": "ferromagnetic", "kind_of_order_is_decided_in_this_method": false}, "notes_on_the_results": {"notes": ["The plasma frequency is 4.00 eV in the ab plane and 3.54 along c, with a root mean square of 3.86.", "The resistivity times λ is 11.9 × 10⁻¹⁶ Ω m² in the ab plane and 20.8 along c, with a harmonic mean of 13.9.", "The mean plasma frequency is 2.87 eV for the majority spin and 2.58 eV for the minority spin, which add in squares. In these sums the two spins have 0.41 and 0.65 states per eV and atom, with root-mean-square velocities of 4.22 and 3.00 × 10⁵ m/s. With one relaxation time, the current's spin polarisation is 11%, in favour of the majority spin.", "The remaining notes are on the crystal's structure and ground state.", "Another structure of this formula, a measured one (COD 1523578) in space group Fd-3m, lies 70 meV per atom below the crystal.", "The magnetic order is undecided, since the lowest states are too close to rank with confidence. DFT often gives a metal weak moments that the real one lacks, so this one's may not be real.", "The moments vanish in a run with spin–orbit coupling, so the magnetic order that is given may exist only without it."]}, "run_times": {"this_property": ["r²SCAN single point with band energies, 2 runs (3 atoms, 3,825 k-points, spin-polarised): 26 s (bands at 112 k-points) and 29 s (bands at 243 k-points) on 4 vCPUs (Intel Xeon).", "r²SCAN single point with band energies, 6 runs (3 atoms, 3,825 k-points, spin-polarised): from 8 s (bands at 722 k-points) to 29 s (bands at 320 k-points) on 16 vCPUs, summing to 1.8 min.", "BoltzTraP2, band interpolation and Boltzmann transport, 4 runs (3 atoms, 6 bands): from 10 s (112 irreducible k-points) to 28 s (1,445 irreducible k-points) on 4 vCPUs (AMD EPYC), summing to 62 s.", "Together these used 36 vCPU-minutes."]}}